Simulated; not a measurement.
{"formula": "Cs2MnNbSe4", "space_group": "Fddd", "property": "Bader charges", "method": {"name": "r²SCAN+rVV10, with Bader's analysis of the density", "program": "our DFT code", "known_error": "In our tests on over 100 crystals, our DFT code's and VASP's mean charges of an element differed by 0.01 e in the median, and by about 0.3 e at most, in perchlorates, where our DFT code's match a calculation with all the electrons."}, "notes": ["A Bader charge is not an oxidation state: in a salt it's usually smaller, and in an alloy it also counts how the atoms share the space.", "Our own script averages the atoms' charges, and gives any maximum of the density on a bond between two like atoms of a non-metal or metalloid to those atoms.", "The remaining notes are on the crystal's structure and ground state.", "Without a U, the gap in r²SCAN+rVV10 of a compound with moments on an open d shell can be several times too narrow.", "r²SCAN+rVV10 can choose the wrong magnetic order, or give one to a crystal that really has none."], "caution": "The crystal's structure or ground state is in some doubt; see the notes after the results.", "structure": {"origin_choice": 2, "cell": {"a": 5.864, "b": 14.604, "c": 25.425}, "sites": [["Cs", "16g", 0.125, 0.125, 0.4468], ["Mn", "8a", 0.125, 0.125, 0.125], ["Nb", "8b", 0.125, 0.125, 0.625], ["Se", "32h", 0.116, 0.2771, 0.9302]], "relaxed_in": "r²SCAN+rVV10", "starting_structure": "a calculated one from the Alexandria database"}, "values": {"mean_charges_e": {"Cs": 0.81, "Mn": 0.96, "Nb": 1.5, "Se": -1.02}, "mean_basin_volumes_Å3": {"Cs": 39.4, "Mn": 14.8, "Nb": 16.2, "Se": 40.6}}, "ground_state": {"method": "r²SCAN+rVV10", "program": "our DFT code", "energy_above_hull_meV_per_atom": 72, "magnetic_order": "ferrimagnetic", "kind_of_order_is_decided_in_this_method": false}, "notes_on_the_results": {"notes": ["The remaining notes are on the crystal's structure and ground state.", "The magnetic order is undecided, since the lowest states are too close to rank with confidence.", "The gap depends on the order: in r²SCAN+rVV10 and on the same k-points, another state, with opposed spins and no net moment, has a gap that is 0.08 eV wider."]}, "run_times": {"this_property": ["Our DFT code, r²SCAN+rVV10 single point with Bader charges (16 atoms, 120 k-points, spin-polarised): 83 s on 16 vCPUs (Intel Xeon)."]}}